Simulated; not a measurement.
{"formula": "Lu5GaS9", "space_group": "P-1", "property": "point defect", "of": {"defect": "interstitial S"}, "method": {"name": "HSE06 supercell at one k-point, with the atoms held where r²SCAN left them after a search in PBEsol, and corrected for its size", "program": "VASP 6.6.1, with our DFT code for the band gap and the permittivities, and pydefect 0.10.1 for the correction"}, "notes": ["Charges from +2 to −2 were calculated, in a supercell of 60 atoms whose images lie 11.4 Å apart. There, at one mean-value k-point, away from Γ, VASP relaxed 16 defect structures with PBEsol, and then, with r²SCAN, the best at each charge that the defect held. A relaxation stops, often at its first step in the second functional, once it is predicted to gain under 4 meV more in the first or 8 meV in the second, and that gain is counted. One that runs out of steps may have up to 50 meV left. The size correction (after Kumagai and Oba) uses a static permittivity of 12.2 to 13.5 by axis.", "VASP then ran HSE06 on six of the defect's structures and on the perfect cell, with the atoms held. Those are the states that were stable in r²SCAN or might become so, and the hybrid hasn't tested any other charge. The valence-band top is the perfect cell's highest level, moved by r²SCAN's step from its k-point to the true top, and the gap of 2.8 eV is HSE06's by our DFT code.", "Only its likeliest places were calculated, so a lower one may have been missed. Only the nearest neighbours are listed, so longer bonds may be left out.", "The remaining notes are on the crystal's structure and ground state.", "The gap in r²SCAN is typically 20 to 30% too narrow, by our tests."], "caution": "Some of these results are doubtful; see the notes after them.", "structure": {"cell": {"a": 7.745, "b": 10.045, "c": 10.147, "alpha": 106.29, "beta": 100.27, "gamma": 101.86}, "sites": [["Lu", "2i", 0.0358, 0.1891, 0.4565], ["Lu", "2i", 0.1375, 0.8537, 0.2227], ["Lu", "2i", 0.2486, 0.4896, 0.0101], ["Lu", "2i", 0.3097, 0.8218, 0.8782], ["Lu", "2i", 0.361, 0.1575, 0.7668], ["Ga", "2i", 0.3772, 0.5978, 0.4747], ["S", "2i", 0.0484, 0.6678, 0.9572], ["S", "2i", 0.0869, 0.9819, 0.8147], ["S", "2i", 0.1396, 0.3217, 0.7359], ["S", "2i", 0.1884, 0.6634, 0.6097], ["S", "2i", 0.2324, 0.0038, 0.4942], ["S", "2i", 0.3258, 0.3508, 0.3996], ["S", "2i", 0.3493, 0.6766, 0.2794], ["S", "2i", 0.418, 0.9923, 0.1545], ["S", "2i", 0.4801, 0.3338, 0.0393]], "relaxed_in": "r²SCAN", "starting_structure": "a measured one from the Crystallography Open Database"}, "values": {"host_band_gap_eV": 2.76, "stable_charges": [2, 0, -2], "transition_levels": [{"charges": "+2/0", "above_valence_band_eV": 0.62, "below_conduction_band_eV": 2.14}, {"charges": "0/-2", "above_valence_band_eV": 2.61, "below_conduction_band_eV": 0.15}]}, "ground_state": {"method": "r²SCAN", "program": "our DFT code", "energy_above_hull_meV_per_atom": 0, "magnetic_order": "none"}, "notes_on_the_results": {"notes": ["As the Fermi level rises through the gap, the defect's charge goes from +2 to 0, then −2. (+2/0) lies 0.62 eV above the valence-band top and 2.14 eV below the conduction-band bottom. It takes more than one electron at once (negative U), and there the charge +1 lies 0.15 eV higher. (0/−2) lies 2.61 eV above the valence-band top and 0.15 eV below the conduction-band bottom. It takes more than one electron at once (negative U), and there the charge −1 lies 0.50 eV higher.", "Counting from the valence-band top, the study from r²SCAN's energies, in the same gap, has (+2/0) at 0.57 eV; (0/−2) at 2.54 eV.", "At a charge of −2, it has 3 Lu at 2.60 Å and 3 S at 2.81 to 2.84 Å. At a charge of 0, it has 1 S at 2.12 Å, and one S atom has moved 1.2 Å away from it. At a charge of +2, it has 2 S at 2.09 Å.", "That near the conduction-band bottom, and at so high a charge, (0/−2) may not lie in the gap at all, given the error of the correction for the cell's size.", "HSE06 often makes so wide a gap too narrow, by a few tenths of an eV or, in the widest, by over 2 eV, so levels may lie further from one edge or both than is given, and one just inside the true gap may be missed."], "on_the_method": {"known_error": "This sort of defect wasn't checked systematically, but donors' levels deeper than 0.1 eV were 0.3 eV from measured ones on average, and anion vacancies' 0.5 eV."}}, "run_times": {"this_property": ["Our DFT code, r²SCAN single point (30 atoms, 12 k-points): 46 s on 4 vCPUs (Intel Xeon).", "Our DFT code, HSE06 single point (30 atoms, 12 k-points): 3.4 min on 32 vCPUs (Intel Xeon).", "Our DFT code, r²SCAN single point with band energies (30 atoms, 36 k-points, bands at 4 k-points): 12 s on 16 vCPUs (AMD EPYC).", "Our DFT code, r²SCAN DFPT Γ-point phonons, permittivity and Born charges with their ground state (30 atoms, 36 k-points, further k-points of its own for the field's response): 5.4 min on 16 vCPUs (AMD EPYC).", "pydefect, finite-size charge corrections, 27 runs: 2 to 4 s each on 4 vCPUs, summing to 63 s.", "Its runs, timed or not, include those on the perfect crystal, and the semilocal search for the defect's structures."]}}